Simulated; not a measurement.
{"formula": "PrCo4B4", "space_group": "P4_2/n", "property": "relaxed structure and formation energy", "method": {"name": "r²SCAN", "program": "our DFT code", "known_error": "On magnetic metals in our tests, it missed measured formation enthalpies by 0.08 eV per atom and volumes by 2% on average. Its competing phases and elements may have used any of our builds. Put on one zero, their energies agreed within 0.13 meV per atom in nine of ten, but about one magnetic run in fifty ended in another state."}, "notes": ["The hull is built from a list of measured and predicted phases of these elements, in the same method. Most of those were relaxed by a learned potential and then loosely by DFT, which in a few left the potential's cell as it was.", "The states at the Fermi level are averaged over about 0.1 eV.", "The formation energy is relative to double hcp Pr, ferromagnetic fcc Co (lower in r²SCAN than its usual form) and α-rhombohedral B.", "Pr is calculated as trivalent, with its 4f electrons held in the core, so their moment and levels are left out. Its PAW file is pslibrary's, regenerated with an added f projector that was set by agreement with VASP.", "r²SCAN can give a metal moments that are too large, or that the real one lacks, and can choose the wrong order."], "structure": {"origin_choice": 2, "cell": {"a": 7.116, "c": 3.747}, "sites": [["Pr", "2a", 0.25, 0.25, 0.25], ["Co", "8g", 0.1122, 0.6413, 0.1481], ["B", "8g", 0.0453, 0.9148, 0.1492]], "relaxed_in": "r²SCAN", "before_relaxation": {"source": "a calculated one from the Materials Project", "space_group": "P4_2/n", "origin_choice": 2, "cell": {"a": 7.051, "c": 3.768}, "sites": [["Pr", "2a", 0.25, 0.25, 0.25], ["Co", "8g", 0.1078, 0.6348, 0.1447], ["B", "8g", 0.0469, 0.9112, 0.147]]}}, "values": {"formation_energy_eV_per_atom": -0.372, "energy_above_hull_meV_per_atom": 0, "band_gap_eV": 0.0, "states_at_fermi_level_per_eV_per_atom": 0.23, "unenhanced_sommerfeld_coefficient_mJ_per_K2_per_mol_of_atoms": 0.55, "density_g_per_cm3": 7.35, "volume_Å3_per_atom": 10.54, "magnetic_order_without_4f_moments": "ferromagnetic", "kind_of_order_is_decided_in_this_method": true, "net_moment_without_4f_moments_μB_per_formula_unit": 3.0, "dimensions_of_bonding": 3, "is_polar": false, "nearest_neighbours_Å": {"B–B": 1.77, "Co–B": 2.0, "Pr–B": 2.82}, "neighbours": {"Pr": "12 B (4 at 2.82, 4 at 2.83 and 4 at 3.29 Å), 8 Co (4 at 2.98 and 4 at 3.08 Å) and 2 Pr at 3.75 Å [4 more Co at 3.51 Å]", "Co": "5 B (4 at 2.00 to 2.08 and 1 at 2.47 Å), 6 Co (1 at 2.50, 4 at 2.57 and 1 at 2.80 Å) and 2 Pr at 2.98 and 3.08 Å", "B": "1 B at 1.77 Å, 5 Co (4 at 2.00 to 2.08 and 1 at 2.47 Å) and 3 Pr (1 at 2.82, 1 at 2.83 and 1 at 3.29 Å)"}, "lowest_mixture_of_other_formulas": [{"formula": "PrCo2B2", "space_group": "I4/mmm", "share_of_atoms": 0.556, "formation_energy_eV_per_atom": -0.438, "structure_is_from": "the Materials Project"}, {"formula": "CoB", "space_group": "Pnma", "share_of_atoms": 0.444, "formation_energy_eV_per_atom": -0.287, "structure_is_from": "the Materials Project"}], "energy_above_that_mixture_meV_per_atom": -1}, "notes_on_the_results": {"notes": ["A learned potential took the first steps in at least one of the crystal's relaxations, and DFT finished the one that gave this structure. No distortion of lower symmetry was looked for, except any that an order of spins or orbitals brings, so the crystal may be unstable against one.", "Learned potentials relaxed some other structures of this formula and put them higher, and DFT didn't calculate them. The nearest is in space group P4_2/nmc, and is estimated to lie about 60 meV per atom higher.", "The relaxed crystal is itself among the listed phases, one from the Materials Project, and the Materials Project or the COD lists a sample in its space group.", "Formation energies here have false steps from one lanthanide to the next. The energy above the hull mostly cancels these steps. r²SCAN puts the magnetic metals Cr, Fe and Co too low in energy beside many of their compounds, so one that has been made can seem unstable, most of all where that element is among its competing phases. In our tests, the formation energies of CoSb, Co₂P, Zr₂Co, HfCo₂, FeGe, FeSi and Cr₃Si lay about 0.1 to 0.2 eV per atom above measured ones, but those of Pt's alloys with Cr or Fe (CrPt₃, FePt, FePt₃ and Fe₃Pt) lay about as far below. These calculations overstate the lanthanides' contraction.", "Its electrons could fill whole bands, but these overlap the next by at least 1.02 eV."]}, "run_times": {"relaxation_and_ground_state": ["The learned potential PET-OMat, first guess at the structure, which DFT may not use (18 atoms): 8 s on 4 vCPUs (AMD EPYC).", "Our DFT code, r²SCAN single point, 3 runs (18 atoms): from 17 s (224 k-points, light settings) to 29 s (48 k-points, spin-polarised) on 4 vCPUs (AMD EPYC), summing to 68 s.", "Our DFT code, r²SCAN single point, 47 runs: from 8 s (18 atoms, 224 k-points, light settings) to 4.1 min (18 atoms, 224 k-points, spin-polarised, light settings) on 16 vCPUs, summing to 54 min.", "Our DFT code, r²SCAN relaxation, 22 runs: from 12 s (18 atoms, 192 k-points, 4 steps) to 5.3 min (18 atoms, 512 k-points, spin-polarised, 5 steps) on 16 vCPUs, summing to 44 min.", "Our DFT code, r²SCAN single point, 8 runs (spin-polarised): from 61 s (18 atoms, 224 k-points, light settings) to 3.6 min (18 atoms, 512 k-points) on 16 vCPUs, summing to 14 min.", "Our DFT code, r²SCAN single point with band energies (18 atoms, 450 k-points, bands at 176 k-points, spin-polarised): 32 s on 16 vCPUs (Intel Xeon).", "Together these used 30 vCPU-hours."]}}